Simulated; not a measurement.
{"material": "amorphous Si₈₇Mg₁₃ oxynitride with 80% N", "family": "silicate glasses and oxynitrides", "design": {"base": "Si", "second": "Mg", "second_percent": 13, "third": null, "third_percent": 0, "fourth": null, "fourth_percent": 0, "nitrogen": 80}, "nominal_atomic_percent": {"Mg": 5.57, "N": 45.75, "O": 11.44, "Si": 37.25}, "method": "One cell of this glass, which learned potentials quenched from the melt and DFT then relaxed. One cell's values scatter about the glass's. Springs kept the hot anions from pairing. So fast a quench leaves more disorder than a real glass has, and the composition may really crystallise or unmix. VASP then calculated the cells in r²SCAN+rVV10 at one k-point, without spin. A cell counts as relaxed if no force is over 0.15 eV/Å. A learned potential proposes how the ions follow a strain or a field, and directions in which it slides are pinned. That can leave one cell's modulus a fifth too high. The moduli are Voigt's averages, an upper bound. Neighbours are counted within 1.32 times the cation's usual distance to its three nearest anions, and their means are over the cations. The mean bond length averages each kind of bond's median. The formation energy is from the elements' crystals and molecules, whose runs had their own cutoff and k-meshes, with no correction. The electrons' responses are plain r²SCAN's. The spectrum is of independent electrons on a finer mesh, with the empty bands raised by HSE06's shift. Tauc's line is fitted where α is 30,000 to 200,000 per cm, and no gap is given where it ends well below the cells' lowest transitions. The index is at 633 nm, from ε∞ in a finite field, with that spectrum's dispersion.", "check_against_measurements": {"summary": "Against measurements on dense films and bulk glasses of oxides and oxynitrides, this method's mean error, and its root-mean-square error in a change, were: density 1% low and 5% (45 cases); Young's modulus 18% low and 21% (29 cases); index 1% high and 3% (34 cases); dielectric constant κ 3% low and 37% (76 cases); Tauc gap 13% low and 23% (31 cases, and 1 with no value). Over amorphous materials of all sorts, they were 1% high and 2% for 50 bond lengths, and 1% high and 13% for 53 coordination numbers. No formation energy or thermal conductivity was compared.", "properties": {"density": {"bar": "met", "least_change_taken_as_resolved": "12%"}, "Young's modulus": {"bar": "missed, with an error in a change of 21% (23% among films), against a bar of 11% and 64% for predicting no change", "least_change_taken_as_resolved": "26%"}, "refractive index": {"bar": "missed, with an error in a change of 4.1% among films, against a bar of 3.5% and 19% for predicting no change", "least_change_taken_as_resolved": "7%"}, "dielectric constant κ": {"bar": "missed, with an error in a change of 37% (45% among films), against a bar of 15% and 90% for predicting no change", "least_change_taken_as_resolved": "45%"}, "Tauc gap": {"bar": "missed, with an error in a change of 23%, against a bar of 9% and 39% for predicting no change", "least_change_taken_as_resolved": "26%"}, "mean bond length": {"bar": "missed, with an error in a change of 2.7% among films, against a bar of 2% and 22% for predicting no change", "least_change_taken_as_resolved": "4%"}, "mean coordination number": {"bar": "missed, with an error in a change of 13% (15% among films), against a bar of 10% and 69% for predicting no change", "least_change_taken_as_resolved": "17%"}}}, "atoms_in_the_cell": {"Mg": 5, "N": 46, "O": 12, "Si": 38}, "density_g_per_cm3": 2.93, "youngs_modulus_gpa": 216.222, "mean_coordination": 4.163, "mean_bond_length_angstrom": 1.793, "formation_energy_ev_per_atom": -1.454, "static_dielectric_constant": 8.08, "refractive_index": 1.92, "tauc_gap_ev": 4.998, "bulk_modulus_gpa": 142.989, "shear_modulus_gpa": 86.629, "electronic_dielectric_constant": 3.598, "hse06_gap_between_levels_at_gamma_ev": 4.773, "failures": [], "structure_from_the_learned_potential": {"cubic_cell_side_angstrom": 10.497, "positions_angstrom": {"Mg": [[10.256, 8.475, 1.18], [3.38, 9.57, 6.72], [4.235, 3.178, 9.204], [0.693, 10.161, 7.062], [2.764, 3.546, 4.991]], "N": [[1.405, 6.026, 7.22], [2.557, 3.579, 6.988], [7.441, 3.667, 5.855], [3.174, 6.187, 1.559], [9.506, 4.738, 6.75], [5.627, 2.714, 7.746], [10.43, 7.264, 5.28], [7.058, 7.823, 2.77], [1.373, 2.236, 3.874], [5.178, 6.921, 4.807], [7.353, 8.378, 6.179], [6.147, 2.841, 1.944], [9.579, 6.216, 2.148], [6.816, 1.131, 10.068], [3.444, 3.529, 2.636], [1.588, 5.312, 4.02], [2.833, 1.716, 8.92], [7.673, 5.049, 0.439], [5.83, 5.117, 2.814], [4.853, 3.192, 4.855], [1.86, 1.346, 1.107], [0.245, 2.918, 10.053], [9.221, 7.246, 7.763], [9.571, 8.699, 3.404], [9.765, 0.676, 10.105], [5.745, 0.004, 2.126], [4.787, 9.427, 4.787], [1.623, 8.358, 0.404], [8.81, 7.59, 0.016], [8.446, 2.368, 8.236], [9.609, 3.992, 3.878], [3.73, 8.563, 2.672], [5.208, 4.861, 10.405], [2.401, 7.81, 5.105], [7.979, 6.159, 4.444], [4.858, 8.413, 7.235], [2.418, 0.819, 6.231], [1.046, 4.463, 1.619], [6.498, 7.029, 9.012], [7.997, 9.494, 8.79], [3.302, 0.782, 3.44], [10.285, 5.484, 9.654], [2.544, 4.769, 9.62], [0.766, 10.059, 4.455], [3.787, 7.339, 9.618], [9.345, 9.71, 6.243]], "O": [[1.244, 7.694, 2.75], [7.764, 10.323, 3.85], [0.465, 1.61, 7.663], [4.226, 5.688, 7.704], [4.365, 1.774, 0.457], [7.293, 4.735, 8.322], [8.123, 9.889, 1.208], [9.878, 1.897, 2.109], [9.421, 1.389, 4.669], [3.549, 9.943, 10.188], [2.015, 9.126, 8.172], [6.83, 0.579, 7.117]], "Si": [[6.373, 6.471, 3.698], [10.26, 5.882, 7.906], [2.681, 5.029, 7.836], [5.125, 3.56, 3.229], [9.353, 10.214, 4.464], [4.452, 10.065, 3.187], [8.227, 3.829, 7.395], [0.713, 8.399, 4.125], [8.646, 4.701, 5.136], [2.161, 2.001, 7.455], [5.863, 3.156, 6.146], [1.974, 0.738, 4.61], [7.802, 9.797, 7.103], [2.511, 7.818, 1.726], [9.072, 7.908, 6.191], [0.086, 5.062, 2.937], [10.153, 2.378, 3.66], [6.822, 1.684, 8.372], [3.693, 5.841, 10.46], [6.657, 5.45, 9.59], [1.433, 6.465, 5.532], [8.169, 0.003, 10.193], [5.708, 8.308, 5.805], [4.895, 7.183, 8.316], [8.648, 7.264, 3.22], [6.335, 4.46, 1.312], [9.109, 6.027, 0.438], [3.875, 7.956, 4.281], [2.527, 2.016, 2.551], [9.949, 1.95, 8.902], [2.642, 8.677, 9.615], [0.203, 1.668, 0.728], [8.102, 7.806, 9.032], [0.961, 4.422, 10.338], [5.85, 1.38, 1.04], [2.483, 4.949, 2.483], [7.172, 9.572, 2.532], [3.046, 0.966, 10.34]]}}, "structure_relaxed_by_dft": {"cubic_cell_side_angstrom": 10.469, "positions_angstrom": {"Mg": [[10.218, 8.452, 1.218], [3.668, 10.165, 7.407], [4.211, 3.165, 9.177], [0.815, 10.038, 6.869], [2.714, 3.497, 4.976]], "N": [[1.389, 6.019, 7.217], [2.539, 3.59, 6.993], [7.403, 3.652, 5.838], [3.145, 6.17, 1.556], [9.488, 4.709, 6.722], [5.609, 2.708, 7.733], [10.364, 7.203, 5.266], [7.02, 7.801, 2.765], [1.371, 2.197, 3.834], [5.129, 6.929, 4.85], [7.297, 8.369, 6.176], [6.133, 2.842, 1.948], [9.543, 6.19, 2.149], [6.812, 1.129, 10.047], [3.435, 3.515, 2.591], [1.56, 5.246, 4.004], [2.965, 1.543, 8.766], [7.649, 5.037, 0.441], [5.789, 5.124, 2.818], [4.802, 3.209, 4.847], [1.874, 1.333, 1.047], [0.284, 2.883, 9.968], [9.169, 7.204, 7.743], [9.539, 8.665, 3.432], [9.747, 0.655, 10.059], [5.74, 0.002, 2.083], [4.807, 9.432, 4.737], [1.6, 8.364, 0.411], [8.778, 7.571, 0.019], [8.434, 2.33, 8.185], [9.562, 3.959, 3.858], [3.693, 8.552, 2.671], [5.191, 4.848, 10.384], [2.328, 7.728, 5.015], [7.928, 6.141, 4.444], [4.797, 8.509, 7.262], [2.495, 0.871, 6.176], [1.031, 4.424, 1.601], [6.465, 7.012, 8.97], [7.962, 9.468, 8.768], [3.315, 0.784, 3.385], [10.258, 5.463, 9.63], [2.551, 4.728, 9.595], [0.79, 10.006, 4.487], [3.752, 7.304, 9.594], [9.318, 9.666, 6.233]], "O": [[1.192, 7.677, 2.708], [7.731, 10.293, 3.845], [0.49, 1.563, 7.605], [4.209, 5.716, 7.66], [4.362, 1.781, 0.424], [7.298, 4.7, 8.32], [8.136, 9.85, 1.214], [9.86, 1.889, 2.07], [9.404, 1.367, 4.652], [3.604, 9.88, 10.142], [2.031, 9.17, 8.185], [6.776, 0.567, 7.103]], "Si": [[6.312, 6.482, 3.724], [10.22, 5.859, 7.887], [2.674, 5.047, 7.82], [5.094, 3.562, 3.221], [9.315, 10.167, 4.467], [4.459, 10.036, 3.157], [8.211, 3.801, 7.367], [0.734, 8.339, 4.135], [8.607, 4.68, 5.115], [2.139, 2.008, 7.398], [5.826, 3.151, 6.126], [2.021, 0.704, 4.576], [7.782, 9.773, 7.085], [2.488, 7.802, 1.725], [9.009, 7.857, 6.168], [0.072, 5.024, 2.924], [10.124, 2.353, 3.633], [6.808, 1.681, 8.357], [3.682, 5.818, 10.443], [6.631, 5.438, 9.559], [1.396, 6.407, 5.51], [8.158, 10.454, 10.168], [5.642, 8.355, 5.822], [4.862, 7.214, 8.286], [8.606, 7.234, 3.216], [6.317, 4.464, 1.323], [9.084, 6.011, 0.442], [3.831, 7.976, 4.303], [2.528, 2.007, 2.507], [9.936, 1.904, 8.839], [2.615, 8.633, 9.603], [0.21, 1.647, 0.689], [8.069, 7.781, 9.005], [0.956, 4.397, 10.301], [5.849, 1.389, 1.035], [2.462, 4.924, 2.47], [7.147, 9.541, 2.52], [3.067, 0.93, 10.286]]}}, "run_times": ["melt and quench on the learned potential PET-MAD-S 1.6 (with VASP's single points, to correct its pressure), 6 runs (100 to 101 atoms): 4,822 to 6,748 s each on 4 vCPUs (AMD EPYC).", "r²SCAN+rVV10 relaxation in VASP, 6 runs (100 to 101 atoms): 188 to 698 s each on 16 vCPUs (AMD EPYC, Intel Xeon).", "r²SCAN response to a field in VASP, 4 runs (100 to 101 atoms): 455 to 772 s each on 16 vCPUs (AMD EPYC, Intel Xeon).", "r²SCAN+rVV10 force constants in VASP, 4 runs (100 to 101 atoms): 372 to 515 s each on 16 vCPUs (AMD EPYC).", "r²SCAN+rVV10 elastic constants in VASP, 6 runs (100 to 101 atoms): 431 to 988 s each on 16 vCPUs (AMD EPYC, Intel Xeon).", "HSE06 levels in VASP, 4 runs (100 to 101 atoms): 69 to 110 s each on 16 vCPUs (AMD EPYC, Intel Xeon).", "r²SCAN optical spectrum in VASP, 4 runs (100 to 101 atoms): 325 to 506 s each on 16 vCPUs (AMD EPYC)."]}